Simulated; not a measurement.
{"film": "amorphous In–Ga–Zn oxide (In:Ga:Zn = 1:3:6)", "defect": "an oxygen vacancy", "method": "Plane-wave PAW DFT in VASP 6.6.1, with the potentials In_d, Ga_d_GW, Zn, O and H, at 450 eV, in a periodic amorphous cell of about 72 metal atoms, made self-consistent at the one k-point (¼, ¼, ¼). Each run begins with a rough one in PBEsol, which in a charged cell gives a BRMIX warning, as it starts from neutral atoms. Every run is a single point at a structure that r²SCAN relaxed in our DFT code, in a cell that a learned potential had quenched. A defect's structure is a minimum from a search about one site. It needn't be the lowest there, nor its charge the stable one. The cell has one defect for about 100 O, and a uniform background cancels any charge. Its O are matched to the perfect film's by the least movement, which also names any vacant site, and a distance from the defect is from the nearest of that site and its H. The O K edge is the absorption of X-rays by one O's 1s electron, in the dipole approximation, as the mean of three polarisations. The cell is made self-consistent, without spin, with a whole 1s electron or half of one taken from that O and from the cell, in the meta-GGA r²SCAN or LAK. With that density held, the empty levels are found at four special k-points. A line's energy is its level, plus the cost in total energy of the whole hole in the same functional, plus one constant for each method, which puts crystalline ZnO's highest peak at 537.6 eV, the median of seven published spectra, which span 1.1 eV. Lines are Gaussians, 1 eV wide at half height, and there are no vibrations or excitations of a second electron. Everything is for 528 to 548 eV. The edge is where the cross-section first reaches 0.25 Mb, the mean energy is weighted by it, and a peak is a maximum that stands out by 3% of the highest. An initial-state shift is the depth of r²SCAN's 1s level with no hole, less the mean in the perfect cell. For that, the levels of the half of the atoms that lie furthest from the defect are aligned with the perfect cell's. The O is the hydroxyl's, or at a vacancy the one within 4 Å whose level the vacancy changes most, up or down. It's compared with the O at the same site of the perfect film. A film's spectrum would be the mean over all its O. In, Ga and Zn count as bonded to O within 2.65, 2.35 and 2.5 Å, and to H within 2.45, 2.2 and 2.25, and H to O within 1.3.", "film's_making": "The film is modelled by 8 cubic, periodic and stoichiometric cells of 154 atoms, with no surface and no hydrogen of their own. A learned potential cooled each from a melt, at 10 K/ps from 1,900 to 700 K, at no pressure. r²SCAN relaxed the cells to zero pressure, though a cube keeps a shear stress of about 1 GPa, and aged them: it put a vacancy (neutral, and +2) or a proton at each O, or a hydride beside each metal atom, relaxed, undid that and relaxed again, and kept any form that was over 0.04 eV lower with no O–O or metal–metal bond. A wider search can still find lower ones. A sputtered or ALD film isn't made so, and its structure may differ.", "known_errors": "At three sites in r²SCAN with a whole hole, a 3×3×3 mesh in place of the four k-points changed the cross-section by 1% on average, and moved the edge and peaks by at most 0.1 eV, though a faint peak can come or go. No larger cell was tried, and no second code has repeated a spectrum.", "lab_check": "Six measured peaks of crystalline β-Ga₂O₃, In₂O₃ and Mg(OH)₂ were compared with our nearest ones. On the scale that we had fixed beforehand, from the highest peaks of ZnO and MgO, r²SCAN's with a whole hole were 1.0 eV off on average, or 30% of the peaks' spacing, which misses our bar of 15%. That matched different peaks of MgO, so after seeing the spectra we set the scale here on ZnO alone. On it the miss is 0.5 eV (15%) with a whole hole in either functional, which is no fresh test. Half a hole does as well on the oxides, but gives no separate first peak in the hydroxide. The heights weren't checked, and we found no measured spectrum of a film like these or of a defect.", "series": "O K edges: oxygen vacancies in amorphous In–Ga–Zn oxide (In:Ga:Zn = 1:3:6)", "cell": {"name": "cell 4, site 70", "atoms_with_no_defect": "In7 Ga21 Zn42 O84", "side_Å": 12.47, "film's_density_g/cm³": 5.44}, "charge": "0", "metals_about_the_vacant_site_in_the_perfect_film": "GaZn2", "atoms_within_4_Å_of_the_defect_or_described_below,_by_their_numbers_in_this_cell,_xyz_in_Å": "the vacant site: 0.00 0.00 0.00; Ga 22: -0.70 -0.55 1.24; Zn 61: 1.25 0.65 0.79; O 78: -1.70 -1.78 0.10; Zn 68: -0.47 -2.19 -1.25; O 152: 1.19 1.05 -2.30; O 148: -2.00 0.76 1.82; Ga 15: 2.23 -0.37 -1.85; O 139: 1.35 -1.99 -1.79; O 150: 3.00 0.19 -0.17; O 87: 1.45 2.69 0.26; O 141: -0.90 -1.79 2.58; O 140: -1.21 -1.21 -2.88; O 108: 1.90 1.26 2.60; Zn 66: -3.32 -1.31 -0.92; Zn 39: -3.27 1.76 0.77; Zn 53: 2.07 2.71 -1.70; O 110: 2.61 -2.00 1.94; Zn 31: -1.47 2.40 2.78", "about_this_form": ["The film doesn't go back once this defect is undone, so its changes include a lasting rearrangement."], "O": "atom 108", "is": "the most changed O within 4 Å", "neighbours_(and_how_many_O_each_metal_has)": "Ga at 1.85 Å (4 O), Ga at 1.85 Å (4 O), Zn at 2.02 Å (3 O)", "from_the_defect_Å": 3.46, "in_the_perfect_film": "Ga at 1.89 Å (4 O), Ga at 1.90 Å (4 O), Ga at 1.91 Å (4 O)", "moved_from_there_Å": 0.72, "initial-state_shift_in_r²SCAN_eV": -0.3, "of_which_the_change_from_the_perfect_film_eV": -0.9, "absorption_in_the_perfect_film": {"cross-section_in_Mb_at_every_0.5_eV_from_528_eV": {"r²SCAN, whole hole": "0.00 0.00 0.00 0.00 0.00 0.00 0.00 0.01 0.03 0.09 0.24 0.50 0.85 1.10 1.19 1.20 1.08 1.03 1.05 1.01 0.98 0.92 0.82 0.74 0.64 0.51 0.40 0.33 0.33 0.35 0.35 0.33 0.29 0.27 0.29 0.30 0.30 0.33 0.34 0.33 0.32", "r²SCAN, half a hole": "0.00 0.00 0.00 0.00 0.00 0.00 0.00 0.02 0.06 0.13 0.23 0.40 0.60 0.74 0.91 1.04 1.08 1.19 1.28 1.28 1.30 1.23 1.15 1.06 0.94 0.76 0.57 0.48 0.47 0.49 0.46 0.40 0.35 0.35 0.35 0.35 0.38 0.38 0.37 0.37 0.36", "LAK, whole hole": "0.00 0.00 0.00 0.00 0.00 0.00 0.00 0.01 0.03 0.11 0.26 0.50 0.81 1.05 1.19 1.22 1.07 1.02 1.02 0.97 0.94 0.89 0.77 0.70 0.60 0.49 0.39 0.33 0.32 0.34 0.33 0.31 0.28 0.27 0.28 0.29 0.30 0.33 0.33 0.31 0.31"}, "peaks_in_eV_(and_Mb)": {"r²SCAN, whole hole": "535.3 (1.21)", "r²SCAN, half a hole": "537.9 (1.30)", "LAK, whole hole": "535.3 (1.23)"}, "edge_eV": {"r²SCAN, whole hole": 533.02, "r²SCAN, half a hole": 533.07, "LAK, whole hole": 532.98}, "mean_energy_eV": {"r²SCAN, whole hole": 538.61, "r²SCAN, half a hole": 539.09, "LAK, whole hole": 538.58}}, "absorption_with_the_defect": {"cross-section_in_Mb_at_every_0.5_eV_from_528_eV": {"r²SCAN, whole hole": "0.00 0.00 0.00 0.00 0.00 0.00 0.02 0.08 0.18 0.30 0.50 0.69 0.79 0.85 0.79 0.72 0.80 0.96 1.09 1.12 1.08 0.99 0.82 0.67 0.57 0.46 0.40 0.38 0.39 0.42 0.42 0.39 0.38 0.40 0.37 0.32 0.33 0.35 0.37 0.37 0.33", "r²SCAN, half a hole": "0.00 0.00 0.00 0.00 0.01 0.02 0.05 0.11 0.18 0.31 0.47 0.58 0.69 0.72 0.67 0.68 0.81 0.96 1.08 1.21 1.35 1.28 1.11 1.01 0.86 0.70 0.57 0.53 0.55 0.55 0.50 0.48 0.50 0.47 0.41 0.40 0.42 0.45 0.45 0.40 0.36", "LAK, whole hole": "0.00 0.00 0.00 0.00 0.00 0.01 0.03 0.09 0.19 0.30 0.49 0.66 0.78 0.87 0.79 0.71 0.79 0.93 1.06 1.09 1.04 0.96 0.78 0.63 0.53 0.44 0.39 0.38 0.39 0.41 0.40 0.38 0.38 0.39 0.36 0.32 0.32 0.35 0.37 0.35 0.31"}, "peaks_in_eV_(and_Mb)": {"r²SCAN, whole hole": "534.5 (0.86), 537.4 (1.13), 542.7 (0.42), 547.2 (0.38)", "r²SCAN, half a hole": "534.4 (0.73), 538.1 (1.36), 546.7 (0.46)", "LAK, whole hole": "534.5 (0.87), 537.3 (1.09), 547.1 (0.37)"}, "edge_eV": {"r²SCAN, whole hole": 532.32, "r²SCAN, half a hole": 532.32, "LAK, whole hole": 532.3}, "mean_energy_eV": {"r²SCAN, whole hole": 538.79, "r²SCAN, half a hole": 539.21, "LAK, whole hole": 538.77}}, "change_from_the_perfect_film_eV": {"edge": {"r²SCAN, whole hole": -0.71, "r²SCAN, half a hole": -0.75, "LAK, whole hole": -0.67}, "mean energy": {"r²SCAN, whole hole": 0.18, "r²SCAN, half a hole": 0.12, "LAK, whole hole": 0.19}}, "run_times": ["r²SCAN ground state, with core levels and field gradients, in VASP, 2 runs (153 to 154 atoms): 477 to 484 s each on 16 vCPUs (AMD EPYC, Intel Xeon).", "r²SCAN single point with a core hole, and its absorption at that density, in VASP, 2 runs (153 to 154 atoms): 1,667 to 1,764 s each on 16 vCPUs (AMD EPYC, Intel Xeon).", "r²SCAN single point with half a core hole, and its absorption at that density, in VASP, 2 runs (153 to 154 atoms): 1,498 to 1,637 s each on 16 vCPUs (AMD EPYC, Intel Xeon).", "LAK single point with a core hole, and its absorption at that density, in VASP, 2 runs (153 to 154 atoms): 2,115 to 2,256 s each on 16 vCPUs (AMD EPYC, Intel Xeon).", "LAK ground state, with core levels and field gradients, in VASP, 2 runs (153 to 154 atoms): 521 to 783 s each on 16 vCPUs (AMD EPYC, Intel Xeon)."]}